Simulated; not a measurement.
{"formula": "SrLaAuTe2S", "space_group": "Cmcm", "property": "surface energy and band edges", "of": {"face": "(1 3 0)", "termination": "Au, with S at 0.65 Å beneath it as cut"}, "method": {"name": "r²SCAN+rVV10 on a slab, with HSE06 for the band edges that are marked so", "program": "dft", "known_error": "In our tests on ten faces, ionisation energies were on average 0.4 eV off in HSE06 and 0.8 in r²SCAN, and up to 1.1 and 1.7 too low (MgO), and seven faces' affinities 0.3 and 0.4 eV off on average, and up to 0.9 and 1.2; the surface energy is untested."}, "notes": ["The cut breaks 3.8 La–Te (3.22 Å), 3.8 Sr–Te (3.46 Å), 1.9 Au–S (2.63 Å) and 1.9 Sr–S (3.05 Å) bonds per nm², besides 3.8 La–Au (3.50 Å) contacts, for the two new faces together.", "The slab is bare and stoichiometric. A learned potential (PET-OMat) chose its cut and starting positions, from which r²SCAN+rVV10 relaxed it, with its middle held. A reconstruction may have been missed.", "The remaining notes are on the crystal's structure and ground state.", "Without spin–orbit coupling, a narrow gap in r²SCAN+rVV10 of a compound of Sb, Te, Hg or Tl can be too wide as well as too narrow.", "With spin–orbit coupling a gap in r²SCAN+rVV10 is usually too narrow, so it needn't be nearer the real one than the gap without."], "structure": {"cell": {"a": 4.384, "b": 14.563, "c": 10.844}, "sites": [["Sr", "4c", 0, 0.2769, 0.25], ["La", "4a", 0, 0, 0], ["Au", "4c", 0, 0.5228, 0.25], ["Te", "8f", 0, 0.346, 0.5662], ["S", "4c", 0, 0.923, 0.25]], "relaxed_in": "r²SCAN+rVV10", "starting_structure": "a calculated one from the Open Quantum Materials Database", "slab": {"atoms": 72, "thickness_A": 19.5, "surface_cell": {"a": 9.81, "b": 10.84, "gamma": 90.0}}}, "values": {"surface_energy_J_per_m2": 0.49, "ionisation_energy_eV": 4.47, "electron_affinity_eV": 3.43, "ionisation_energy_hse06_eV": 4.63, "electron_affinity_hse06_eV": 3.2, "gap_at_face_eV": 1.04, "tensile_surface_stress_averaged_over_directions_N_per_m": 0.3, "outer_atoms_move_out_from_slab_middle_A": {"Au": -0.69}}, "ground_state": {"method": "r²SCAN+rVV10", "program": "dft", "energy_above_hull_meV_per_atom": 98, "magnetic_order": "none"}, "notes_on_the_results": {"notes": ["The values leave out spin–orbit coupling, which takes the crystal's gap from 1.04 to 0.93 eV, and can move both band edges."]}, "run_times": {"this_property": ["The learned potential PET-OMat, first guess at the structure, which DFT may not use (12 atoms): 6 s on 4 vCPUs (Intel Xeon).", "The learned potential PET-OMat, screening and relaxations of candidate slabs, 3 runs (at most 128 atoms): from 48 s (1 face) to 7.6 min (13 faces) on 16 vCPUs (AMD EPYC), summing to 10 min.", "r²SCAN+rVV10 relaxation in a fixed cell, 6 runs (cell with vacuum): from 40 s (36 atoms, 4 k-points, 5 steps) to 2.4 min (60 atoms, 12 k-points, 7 steps) on 16 vCPUs (AMD EPYC), summing to 9.2 min.", "r²SCAN+rVV10 single point, 10 runs: from 14 s (12 atoms, 96 k-points) to 2.3 min (72 atoms, 6 k-points, cell with vacuum) on 16 vCPUs, summing to 7.0 min.", "r²SCAN+rVV10 single point, 2 runs (12 atoms): 16 s (48 k-points) and 53 s (112 k-points) on 4 vCPUs (Intel Xeon).", "r²SCAN+rVV10 single point with band energies, 3 runs (cell with vacuum): from 91 s (60 atoms, 14 k-points, bands at 15 k-points) to 3.6 min (96 atoms, 6 k-points, bands at 12 k-points) on 16 vCPUs, summing to 7.5 min.", "r²SCAN+rVV10 single point with band energies, 2 runs (12 atoms, bands at 1 k-point): 11 s (24 k-points) and 15 s (48 k-points) on 4 vCPUs (Intel Xeon).", "HSE06 single point with band energies (12 atoms, 48 k-points, bands at 1 k-point): 24 s on 16 vCPUs (AMD EPYC).", "HSE06 single point, 3 runs (4 k-points, cell with vacuum): from 78 s (36 atoms) to 8.1 min (48 atoms) on 16 vCPUs, summing to 14 min.", "Together these used 13 vCPU-hours.", "These runs were for 3 cuts of its faces together."]}}